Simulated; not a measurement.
{"formula": "FeRh6Pd", "space_group": "P4/mmm", "property": "relaxed structure and formation energy", "method": {"name": "r²SCAN", "program": "dft", "known_error": "On magnetic metals in our tests, it missed measured formation enthalpies by 0.08 eV per atom and volumes by 2% on average. Its competing phases and elements may have used any of our builds. Put on one zero, their energies agreed within 0.13 meV per atom in nine of ten, but about one magnetic run in fifty ended in another state."}, "notes": ["A learned potential took the relaxation's first steps, and DFT finished it. No distortion of lower symmetry was looked for, except any that an order of spins or orbitals brings, so the crystal may be unstable against one.", "The hull is built from a list of measured and predicted phases of these elements, in the same method. Most of those were relaxed by a learned potential and then loosely by DFT, which in a few left the potential's cell as it was.", "In our tests the cohesive energies of 22 transition metals missed by 0.4 eV per atom on average, and a compound carries its elements' errors in proportion.", "The states at the Fermi level are averaged over about 0.1 eV.", "A label such as Rh1 counts that element's sites, in the structure's order.", "The formation energy is relative to ferromagnetic bcc Fe, fcc Rh and fcc Pd (ferromagnetic in r²SCAN, unlike the real metal; the moments lower that metal by about 10 meV per Pd atom).", "Our list of phases has no other structure of this formula, so none was compared.", "r²SCAN puts the magnetic metals Cr, Fe and Co too low in energy beside many of their compounds, so one that has been made can seem unstable, most of all where that element is among its competing phases. In our tests, the formation energies of CoSb, Co₂P, Zr₂Co, HfCo₂, FeGe, FeSi and Cr₃Si lay about 0.1 to 0.2 eV per atom above measured ones, but those of Pt's alloys with Cr or Fe (CrPt₃, FePt, FePt₃ and Fe₃Pt) lay about as far below.", "r²SCAN can give a metal moments that are too large, or that the real one lacks, and can choose the wrong order."], "values": {"formation_energy_eV_per_atom": -0.009, "energy_above_hull_meV_per_atom": 63, "cohesive_energy_eV_per_atom": 5.19, "band_gap_eV": 0.0, "states_at_fermi_level_per_eV_per_atom": 1.3, "unenhanced_sommerfeld_coefficient_mJ_per_K2_per_mol_of_atoms": 3.06, "density_g_per_cm3": 11.76, "volume_Å3_per_atom": 13.76, "magnetic_order": "antiferromagnetic", "kind_of_order_is_decided_in_this_method": true, "net_moment_μB_per_formula_unit": 0.0, "dimensions_of_bonding": 3, "is_polar": false, "nearest_neighbours_Å": {"Fe–Rh": 2.66, "Rh–Rh": 2.66, "Rh–Pd": 2.69}, "neighbours": {"Fe": "12 Rh (8 at 2.66 and 4 at 2.69 Å) [cuboctahedron]", "Rh1": "8 Rh at 2.66 Å and 4 Fe at 2.69 Å [cuboctahedron]", "Rh2": "4 Pd at 2.69 Å and 8 Rh at 2.73 Å [cuboctahedron]", "Rh3": "2 Fe at 2.66 Å, 8 Rh (2 at 2.66, 4 at 2.69 and 2 at 2.73 Å) and 2 Pd at 2.73 Å [cuboctahedron]", "Pd": "12 Rh (4 at 2.69 and 8 at 2.73 Å) [cuboctahedron]"}, "shortest_distances_of_other_pairs_Å": {"Fe–Fe": 3.8, "Pd–Pd": 3.8, "Fe–Pd": 3.81}, "lowest_mixture_of_other_formulas": [{"formula": "FeRh7", "space_group": "Fm-3m", "share_of_atoms": 0.8, "formation_energy_eV_per_atom": -0.065, "structure_is_from": "Alexandria"}, {"formula": "FePd5", "space_group": "Cmmm", "share_of_atoms": 0.15, "formation_energy_eV_per_atom": -0.135, "structure_is_from": "Alexandria"}, {"formula": "Rh", "share_of_atoms": 0.05}], "energy_above_that_mixture_meV_per_atom": 63}, "structure": {"cell": {"a": 3.8, "c": 7.622}, "sites": [["Fe", "1a", 0, 0, 0], ["Rh", "1c", 0.5, 0.5, 0], ["Rh", "1d", 0.5, 0.5, 0.5], ["Rh", "4i", 0, 0.5, 0.2435], ["Pd", "1b", 0, 0, 0.5]], "relaxed_in": "r²SCAN", "before_relaxation": {"source": "a calculated one from the Alexandria database", "space_group": "P4/mmm", "cell": {"a": 3.841, "c": 7.646}, "sites": [["Fe", "1a", 0, 0, 0], ["Rh", "1c", 0.5, 0.5, 0], ["Rh", "1d", 0.5, 0.5, 0.5], ["Rh", "4i", 0, 0.5, 0.2427], ["Pd", "1b", 0, 0, 0.5]]}}, "run_times": {"relaxation_and_ground_state": ["The learned potential PET-OMat, first guess at the structure, which DFT may not use (8 atoms): 12 s on 4 vCPUs (Intel Xeon).", "r²SCAN single point, 12 runs: from 8 s (8 atoms, 72 k-points, spin-polarised) to 27 s (8 atoms, 810 k-points, spin-polarised) on 4 vCPUs (AMD EPYC), summing to 3.4 min.", "r²SCAN single point, 4 runs (spin-polarised): from 11 s (16 atoms, 150 k-points, light settings) to 36 s (32 atoms, 96 k-points, light settings) on 16 vCPUs (AMD EPYC), summing to 88 s.", "r²SCAN relaxation, 4 runs (spin-polarised): from 13 s (8 atoms, 384 k-points, 6 steps) to 19 s (8 atoms, 810 k-points, 4 steps) on 16 vCPUs, summing to 65 s.", "r²SCAN single point with band energies (16 atoms, 392 k-points, bands at 111 k-points, spin-polarised): 48 s on 16 vCPUs (AMD EPYC).", "Together these used 68 vCPU-minutes."]}}